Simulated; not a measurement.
{"material": "monolayer Bi₂Se₃ on Cu₃Au(111)", "family": "contacts to monolayer semiconductors", "design": {"channel": "Bi2Se3", "contact": "Cu3Au", "face": null}, "system": "monolayer Bi₂Se₃ on Cu₃Au(111)", "channel": "Bi₂Se₃", "contact": "Cu₃Au", "contact_structure": "L1₂", "contact_face": "(111)", "method": "One unstrained sheet on a slab of the contact, relaxed in r²SCAN+rVV10 by our DFT code, with 0.1 eV of Gaussian smearing, from a structure that the learned potential PET-MAD had chosen and relaxed. The Fermi level and the electrostatic potential are from r²SCAN+rVV10 single points in our DFT code. The work of separation is from r²SCAN+rVV10 single points on the whole and its two parts, in our DFT code. The free sheet's HSE06 band edges, from our DFT code, with spin–orbit shifts from HSE06 runs with and without the coupling in our DFT code, are placed by the electrostatic potential at the sheet's innermost atoms. The values are the cells' weighted mean. The check against measurements used spin–orbit shifts from r²SCAN+rVV10 in VASP, and wasn't repeated with the shifts that are used here.", "check_against_measurements": {"summary": "Against published spectra of 18 monolayers on clean conductors (such as those of Bruix et al.), hole barriers were 0.20 eV off (root mean square, and 0.64 at worst), and the change from one channel to another 0.13 eV off, while three monolayer transistors' electron barriers (Xing et al. and Liu et al.) were 0.16 to 0.63 eV under the calculated ones. The change from one contact to another is much less sure: in those spectra it was 0.23 eV off, no better than predicting no change (0.20), and in devices, mostly of thicker flakes that were calculated as one sheet, it was 0.34 eV off against 0.42, a gain that rests on one laboratory's series, with only 5 of 14 large calculated changes measured at half their size or more. One more measured contact gave no result, as its relaxation didn't settle. A later comparison, with one spectrum each of MoSSe, WSSe, PtTe₂, phosphorene, arsenene and PbI₂ (such as that of Sakano et al.), was worse: their hole barriers were 0.38 eV off (0.73 for phosphorene), and a change of channel 0.41 eV, against 0.73 for predicting none. Beyond those, only the dichalcogenides of Mo and W, PtSe₂, InSe and GaSe were compared. The other properties, the metallic compounds and most of the other contacts weren't.", "properties": {"electron barrier": {"bar": "missed, with an error of 0.23 eV in a change of contact in spectra, against 0.20 for predicting no change, though it met the bar in devices and, over all the spectra, for a change of channel", "least_change_taken_as_resolved": "0.45 eV"}, "hole barrier": {"bar": "missed, with an error of 0.23 eV in a change of contact in spectra, against 0.20 for predicting no change, though it met the bar in devices and, over all the spectra, for a change of channel", "least_change_taken_as_resolved": "0.45 eV"}}, "failed": {"a barrier's change between two contacts, against spectra": "an error in a change of 0.23 eV, against a bar of 0.40 and 0.20 for predicting no change, though it beat that against devices"}}, "limits": "This is an ideal, clean and static contact to an undoped sheet, unlike a metal that is evaporated straight onto one. The free sheet's edges are moved rigidly, which leaves out the contact's screening of the gap and the mixing of their states. Barriers read from transistors can be far lower. Only pure Fe, Co and Ni have spin, and no charge density wave is looked for, though a contact's free top layer can relax into one. The sheet can shift one thin slab's work function by up to about 0.3 eV.", "caution": "Some of these results are doubtful; see the notes after them.", "definitions": "The electron barrier is the sheet's conduction edge less the Fermi level, and the hole barrier the Fermi level less its valence edge. The spacing is between the two facing planes of atoms. The work of separation parts the two without letting either relax.", "free_sheet": {"structure": "quintuple layer", "lattice_A": [4.129, 4.129], "ionisation_energy_eV": 6.283, "electron_affinity_eV": 5.511}, "values": {"electron_barrier_eV": -0.96, "hole_barrier_eV": 1.732, "work_function_of_slab_underside_eV": 4.772, "vacuum_level_change_on_adding_sheet_eV": -0.132, "rigid_work_of_separation_J_per_m2": 0.983, "spacing_between_outer_planes_A": 2.293}, "cells": [{"contact_thickness": "5 planes", "contact_strains": [0.0393, 0.0393], "area_A2": 103.38, "weight": 0.5, "values": {"electron_barrier_eV": -0.967, "hole_barrier_eV": 1.739, "work_function_of_slab_underside_eV": 4.767, "vacuum_level_change_on_adding_sheet_eV": -0.129, "rigid_work_of_separation_J_per_m2": 0.982, "spacing_between_outer_planes_A": 2.291}, "largest_force_eV_per_A": 0.02, "structure_from_learned_potential": {"cell_A": [[-2.065, 10.729, 0.0], [-8.259, -7.152, 0.0], [0.0, 0.0, 31.844]], "symbols": ["Bi", "Bi", "Se", "Se", "Se", "Bi", "Bi", "Se", "Se", "Se", "Bi", "Bi", "Se", "Se", "Se", "Bi", "Bi", "Se", "Se", "Se", "Bi", "Bi", "Se", "Se", "Se", "Bi", "Bi", "Se", "Se", "Se", "Bi", "Bi", "Se", "Se", "Se", "Au", "Au", "Au", "Au", "Cu", "Cu", "Cu", "Cu", "Cu", "Cu", "Cu", "Cu", "Cu", "Cu", "Cu", "Cu", "Au", "Au", "Au", "Au", "Cu", "Cu", "Cu", "Cu", "Cu", "Cu", "Cu", "Cu", "Cu", "Cu", "Cu", "Cu", "Au", "Au", "Au", "Au", "Cu", "Cu", "Cu", "Cu", "Cu", "Cu", "Cu", "Cu", "Cu", "Cu", "Cu", "Cu", "Au", "Au", "Au", "Au", "Cu", "Cu", "Cu", "Cu", "Cu", "Cu", "Cu", "Cu", "Cu", "Cu", "Cu", "Cu", "Au", "Au", "Au", "Au", "Cu", "Cu", "Cu", "Cu", "Cu", "Cu", "Cu", "Cu", "Cu", "Cu", "Cu", "Cu"], "positions_A": [[-11.321, 1.458, 23.259], [-9.264, 2.676, 19.267], [-11.315, 3.783, 21.288], [-11.305, 1.339, 17.602], [-9.199, 2.688, 24.786], [-13.358, 5.015, 23.264], [-11.276, 6.2, 19.471], [-13.413, 7.356, 21.222], [-13.258, 5.013, 17.769], [-11.249, 6.259, 24.79], [-9.226, 5.05, 23.251], [-7.139, 6.262, 19.322], [-9.159, 7.486, 21.233], [-9.175, 5.161, 17.696], [-7.166, 6.215, 24.806], [-11.311, 8.624, 23.237], [-9.224, 9.874, 19.424], [-11.356, 11.07, 21.23], [-11.304, 8.606, 17.975], [-9.297, 9.854, 24.786], [-5.122, 5.026, 23.253], [-3.067, 6.234, 19.434], [-5.122, 7.441, 21.365], [-5.056, 4.987, 17.679], [-3.058, 6.171, 24.796], [-7.151, 8.629, 23.263], [-5.105, 9.783, 19.364], [-7.088, 10.981, 21.278], [-7.273, 8.753, 17.656], [-5.096, 9.812, 24.844], [-9.232, 12.203, 23.254], [-7.207, 13.364, 19.273], [-9.246, 14.597, 21.101], [-9.355, 12.207, 17.576], [-7.18, 13.354, 24.807], [-1.031, 5.374, 15.403], [-5.132, 1.795, 15.368], [-0.017, -0.01, 15.369], [-4.12, -3.597, 15.372], [-9.914, 0.879, 15.388], [-5.757, 4.446, 15.384], [-8.858, -4.493, 15.333], [-4.727, -0.904, 15.397], [-7.184, -0.021, 15.392], [-3.021, 3.5, 15.339], [-6.159, -5.43, 15.393], [-2.042, -1.848, 15.382], [-7.718, 2.749, 15.386], [-3.599, 6.325, 15.355], [-6.663, -2.572, 15.362], [-2.548, 0.962, 15.406], [-8.259, 1.192, 13.331], [-4.13, 4.768, 13.331], [-7.227, -4.172, 13.331], [-3.097, -0.596, 13.331], [-8.775, 3.874, 13.309], [-4.646, 7.45, 13.309], [-7.743, -1.49, 13.309], [-3.613, 2.086, 13.309], [-6.194, 2.98, 13.309], [-2.065, 6.556, 13.309], [-5.162, -2.384, 13.309], [-1.032, 1.192, 13.309], [-6.71, 5.662, 13.309], [-2.581, 9.239, 13.309], [-5.678, 0.298, 13.309], [-1.549, 3.874, 13.309], [-7.227, 4.172, 11.216], [-3.097, 7.748, 11.216], [-6.194, -1.192, 11.216], [-2.065, 2.384, 11.216], [-5.678, -3.874, 11.228], [-1.549, -0.298, 11.228], [-6.71, 1.49, 11.228], [-2.581, 5.066, 11.228], [-5.162, 5.96, 11.228], [-9.291, 2.384, 11.228], [-4.13, 0.596, 11.228], [-8.259, -2.98, 11.228], [-3.613, -2.086, 11.228], [-7.743, -5.662, 11.228], [-4.646, 3.278, 11.228], [-8.775, -0.298, 11.228], [-4.13, -3.576, 9.161], [0.0, 0.0, 9.161], [-5.162, 1.788, 9.161], [-1.032, 5.364, 9.161], [-4.646, -0.894, 9.115], [-8.775, -4.47, 9.115], [-5.678, 4.47, 9.115], [-9.808, 0.894, 9.115], [-2.065, -1.788, 9.115], [-6.194, -5.364, 9.115], [-3.097, 3.576, 9.115], [-7.227, 0.0, 9.115], [-2.581, 0.894, 9.115], [-6.71, -2.682, 9.115], [-3.613, 6.258, 9.115], [-7.743, 2.682, 9.115], [-3.097, -0.596, 7.0], [-7.227, -4.172, 7.0], [-4.13, 4.768, 7.0], [-8.259, 1.192, 7.0], [-3.613, 2.086, 7.084], [-7.743, -1.49, 7.084], [-4.646, 7.45, 7.084], [-8.775, 3.874, 7.084], [-1.032, 1.192, 7.084], [-5.162, -2.384, 7.084], [-2.065, 6.556, 7.084], [-6.194, 2.98, 7.084], [-1.549, 3.874, 7.084], [-5.678, 0.298, 7.084], [-2.581, 9.239, 7.084], [-6.71, 5.662, 7.084]]}, "structure_after_dft": {"cell_A": [[-2.065, 10.729, 0.0], [-8.259, -7.152, 0.0], [0.0, 0.0, 31.844]], "symbols": ["Bi", "Bi", "Se", "Se", "Se", "Bi", "Bi", "Se", "Se", "Se", "Bi", "Bi", "Se", "Se", "Se", "Bi", "Bi", "Se", "Se", "Se", "Bi", "Bi", "Se", "Se", "Se", "Bi", "Bi", "Se", "Se", "Se", "Bi", "Bi", "Se", "Se", "Se", "Au", "Au", "Au", "Au", "Cu", "Cu", "Cu", "Cu", "Cu", "Cu", "Cu", "Cu", "Cu", "Cu", "Cu", "Cu", "Au", "Au", "Au", "Au", "Cu", "Cu", "Cu", "Cu", "Cu", "Cu", "Cu", "Cu", "Cu", "Cu", "Cu", "Cu", "Au", "Au", "Au", "Au", "Cu", "Cu", "Cu", "Cu", "Cu", "Cu", "Cu", "Cu", "Cu", "Cu", "Cu", "Cu", "Au", "Au", "Au", "Au", "Cu", "Cu", "Cu", "Cu", "Cu", "Cu", "Cu", "Cu", "Cu", "Cu", "Cu", "Cu", "Au", "Au", "Au", "Au", "Cu", "Cu", "Cu", "Cu", "Cu", "Cu", "Cu", "Cu", "Cu", "Cu", "Cu", "Cu"], "positions_A": [[-11.314, 1.46, 23.23], [-9.246, 2.655, 19.228], [-11.309, 3.795, 21.262], [-11.286, 1.349, 17.528], [-9.208, 2.682, 24.748], [-13.345, 5.033, 23.217], [-11.268, 6.184, 19.422], [-13.392, 7.387, 21.224], [-13.277, 5.046, 17.698], [-11.254, 6.258, 24.754], [-9.224, 5.053, 23.198], [-7.159, 6.266, 19.276], [-9.189, 7.488, 21.232], [-9.215, 5.11, 17.618], [-7.17, 6.227, 24.764], [-11.305, 8.632, 23.198], [-9.206, 9.887, 19.367], [-11.336, 11.049, 21.227], [-11.303, 8.614, 17.927], [-9.276, 9.857, 24.754], [-5.121, 5.039, 23.201], [-3.077, 6.256, 19.391], [-5.138, 7.445, 21.311], [-5.081, 5.024, 17.639], [-3.057, 6.199, 24.763], [-7.159, 8.642, 23.227], [-5.093, 9.787, 19.286], [-7.091, 10.997, 21.255], [-7.258, 8.721, 17.558], [-5.099, 9.823, 24.801], [-9.224, 12.211, 23.199], [-7.198, 13.384, 19.262], [-9.244, 14.606, 21.122], [-9.282, 12.21, 17.504], [-7.178, 13.373, 24.761], [-1.033, 5.362, 15.366], [-5.134, 1.785, 15.356], [-0.02, -0.01, 15.353], [-4.112, -3.591, 15.354], [-9.881, 0.866, 15.356], [-5.76, 4.442, 15.354], [-8.85, -4.486, 15.32], [-4.736, -0.896, 15.348], [-7.194, -0.044, 15.363], [-3.028, 3.511, 15.314], [-6.135, -5.432, 15.352], [-2.034, -1.852, 15.341], [-7.713, 2.769, 15.35], [-3.59, 6.325, 15.341], [-6.68, -2.598, 15.339], [-2.538, 0.966, 15.358], [-8.259, 1.192, 13.331], [-4.13, 4.768, 13.331], [-7.227, -4.172, 13.331], [-3.097, -0.596, 13.331], [-8.775, 3.874, 13.296], [-4.646, 7.45, 13.296], [-7.743, -1.49, 13.296], [-3.613, 2.086, 13.296], [-6.194, 2.98, 13.296], [-2.065, 6.556, 13.296], [-5.162, -2.384, 13.296], [-1.032, 1.192, 13.296], [-6.71, 5.662, 13.296], [-2.581, 9.239, 13.296], [-5.678, 0.298, 13.296], [-1.549, 3.874, 13.296], [-7.227, 4.172, 11.228], [-3.097, 7.748, 11.228], [-6.194, -1.192, 11.228], [-2.065, 2.384, 11.228], [-5.678, -3.874, 11.246], [-1.549, -0.298, 11.246], [-6.71, 1.49, 11.246], [-2.581, 5.066, 11.246], [-5.162, 5.96, 11.246], [-9.291, 2.384, 11.246], [-4.13, 0.596, 11.246], [-8.259, -2.98, 11.246], [-3.613, -2.086, 11.246], [-7.743, -5.662, 11.246], [-4.646, 3.278, 11.246], [-8.775, -0.298, 11.246], [-4.13, -3.576, 9.198], [0.0, 0.0, 9.198], [-5.162, 1.788, 9.198], [-1.032, 5.364, 9.198], [-4.646, -0.894, 9.159], [-8.775, -4.47, 9.159], [-5.678, 4.47, 9.159], [-9.808, 0.894, 9.159], [-2.065, -1.788, 9.159], [-6.194, -5.364, 9.159], [-3.097, 3.576, 9.159], [-7.227, 0.0, 9.159], [-2.581, 0.894, 9.159], [-6.71, -2.682, 9.159], [-3.613, 6.258, 9.159], [-7.743, 2.682, 9.159], [-3.097, -0.596, 7.068], [-7.227, -4.172, 7.068], [-4.13, 4.768, 7.068], [-8.259, 1.192, 7.068], [-3.613, 2.086, 7.147], [-7.743, -1.49, 7.147], [-4.646, 7.45, 7.147], [-8.775, 3.874, 7.147], [-1.032, 1.192, 7.147], [-5.162, -2.384, 7.147], [-2.065, 6.556, 7.147], [-6.194, 2.98, 7.147], [-1.549, 3.874, 7.147], [-5.678, 0.298, 7.147], [-2.581, 9.239, 7.147], [-6.71, 5.662, 7.147]]}}, {"contact_thickness": "6 planes", "contact_strains": [0.0393, 0.0393], "area_A2": 103.38, "weight": 0.5, "values": {"electron_barrier_eV": -0.953, "hole_barrier_eV": 1.724, "work_function_of_slab_underside_eV": 4.776, "vacuum_level_change_on_adding_sheet_eV": -0.136, "rigid_work_of_separation_J_per_m2": 0.985, "spacing_between_outer_planes_A": 2.295}, "largest_force_eV_per_A": 0.017, "structure_from_learned_potential": {"cell_A": [[-2.065, 10.729, 0.0], [-8.259, -7.152, 0.0], [0.0, 0.0, 33.949]], "symbols": ["Bi", "Bi", "Se", "Se", "Se", "Bi", "Bi", "Se", "Se", "Se", "Bi", "Bi", "Se", "Se", "Se", "Bi", "Bi", "Se", "Se", "Se", "Bi", "Bi", "Se", "Se", "Se", "Bi", "Bi", "Se", "Se", "Se", "Bi", "Bi", "Se", "Se", "Se", "Au", "Au", "Au", "Au", "Cu", "Cu", "Cu", "Cu", "Cu", "Cu", "Cu", "Cu", "Cu", "Cu", "Cu", "Cu", "Au", "Au", "Au", "Au", "Cu", "Cu", "Cu", "Cu", "Cu", "Cu", "Cu", "Cu", "Cu", "Cu", "Cu", "Cu", "Au", "Au", "Au", "Au", "Cu", "Cu", "Cu", "Cu", "Cu", "Cu", "Cu", "Cu", "Cu", "Cu", "Cu", "Cu", "Au", "Au", "Au", "Au", "Cu", "Cu", "Cu", "Cu", "Cu", "Cu", "Cu", "Cu", "Cu", "Cu", "Cu", "Cu", "Au", "Au", "Au", "Au", "Cu", "Cu", "Cu", "Cu", "Cu", "Cu", "Cu", "Cu", "Cu", "Cu", "Cu", "Cu", "Au", "Au", "Au", "Au", "Cu", "Cu", "Cu", "Cu", "Cu", "Cu", "Cu", "Cu", "Cu", "Cu", "Cu", "Cu"], "positions_A": [[-11.321, 1.462, 25.363], [-9.266, 2.68, 21.372], [-11.316, 3.788, 23.396], [-11.307, 1.342, 19.707], [-9.2, 2.692, 26.892], [-13.359, 5.018, 25.369], [-11.277, 6.204, 21.577], [-13.415, 7.359, 23.326], [-13.257, 5.017, 19.875], [-11.25, 6.264, 26.895], [-9.227, 5.053, 25.356], [-7.139, 6.266, 21.427], [-9.159, 7.49, 23.338], [-9.175, 5.166, 19.802], [-7.167, 6.219, 26.912], [-11.312, 8.628, 25.342], [-9.226, 9.878, 21.532], [-11.359, 11.074, 23.335], [-11.304, 8.611, 20.081], [-9.298, 9.858, 26.892], [-5.123, 5.03, 25.358], [-3.068, 6.237, 21.541], [-5.123, 7.446, 23.472], [-5.057, 4.99, 19.784], [-3.058, 6.176, 26.9], [-7.152, 8.634, 25.368], [-5.106, 9.788, 21.47], [-7.088, 10.986, 23.384], [-7.274, 8.758, 19.763], [-5.097, 9.816, 26.949], [-9.233, 12.207, 25.36], [-7.209, 13.367, 21.378], [-9.248, 14.601, 23.206], [-9.358, 12.212, 19.681], [-7.182, 13.358, 26.913], [-1.031, 5.373, 17.51], [-5.131, 1.794, 17.476], [-0.018, -0.01, 17.476], [-4.122, -3.597, 17.479], [-9.913, 0.878, 17.492], [-5.755, 4.446, 17.488], [-8.856, -4.493, 17.438], [-4.725, -0.904, 17.502], [-7.186, -0.02, 17.497], [-3.022, 3.501, 17.443], [-6.16, -5.429, 17.498], [-2.044, -1.848, 17.486], [-7.718, 2.746, 17.491], [-3.6, 6.322, 17.459], [-6.664, -2.573, 17.467], [-2.549, 0.96, 17.512], [-8.259, 1.192, 15.432], [-4.13, 4.768, 15.432], [-7.227, -4.172, 15.432], [-3.097, -0.596, 15.432], [-8.775, 3.874, 15.417], [-4.646, 7.45, 15.417], [-7.743, -1.49, 15.417], [-3.613, 2.086, 15.417], [-6.194, 2.98, 15.417], [-2.065, 6.556, 15.417], [-5.162, -2.384, 15.417], [-1.032, 1.192, 15.417], [-6.71, 5.662, 15.417], [-2.581, 9.239, 15.417], [-5.678, 0.298, 15.417], [-1.549, 3.874, 15.417], [-7.227, 4.172, 13.323], [-3.097, 7.748, 13.323], [-6.194, -1.192, 13.323], [-2.065, 2.384, 13.323], [-5.678, -3.874, 13.327], [-1.549, -0.298, 13.327], [-6.71, 1.49, 13.327], [-2.581, 5.066, 13.327], [-5.162, 5.96, 13.327], [-9.291, 2.384, 13.327], [-4.13, 0.596, 13.327], [-8.259, -2.98, 13.327], [-3.613, -2.086, 13.327], [-7.743, -5.662, 13.327], [-4.646, 3.278, 13.327], [-8.775, -0.298, 13.327], [-4.13, -3.576, 11.224], [0.0, 0.0, 11.224], [-5.162, 1.788, 11.224], [-1.032, 5.364, 11.224], [-4.646, -0.894, 11.228], [-8.775, -4.47, 11.228], [-5.678, 4.47, 11.228], [-9.808, 0.894, 11.228], [-2.065, -1.788, 11.228], [-6.194, -5.364, 11.228], [-3.097, 3.576, 11.228], [-7.227, 0.0, 11.228], [-2.581, 0.894, 11.228], [-6.71, -2.682, 11.228], [-3.613, 6.258, 11.228], [-7.743, 2.682, 11.228], [-3.097, -0.596, 9.162], [-7.227, -4.172, 9.162], [-4.13, 4.768, 9.162], [-8.259, 1.192, 9.162], [-3.613, 2.086, 9.118], [-7.743, -1.49, 9.118], [-4.646, 7.45, 9.118], [-8.775, 3.874, 9.118], [-1.032, 1.192, 9.118], [-5.162, -2.384, 9.118], [-2.065, 6.556, 9.118], [-6.194, 2.98, 9.118], [-1.549, 3.874, 9.118], [-5.678, 0.298, 9.118], [-2.581, 9.239, 9.118], [-6.71, 5.662, 9.118], [-2.065, 2.384, 7.0], [-6.194, -1.192, 7.0], [-3.097, 7.748, 7.0], [-7.227, 4.172, 7.0], [-2.581, 5.066, 7.087], [-6.71, 1.49, 7.087], [-1.549, -0.298, 7.087], [-5.678, -3.874, 7.087], [-8.259, -2.98, 7.087], [-4.13, 0.596, 7.087], [-9.291, 2.384, 7.087], [-5.162, 5.96, 7.087], [-8.775, -0.298, 7.087], [-4.646, 3.278, 7.087], [-7.743, -5.662, 7.087], [-3.613, -2.086, 7.087]]}, "structure_after_dft": {"cell_A": [[-2.065, 10.729, 0.0], [-8.259, -7.152, 0.0], [0.0, 0.0, 33.949]], "symbols": ["Bi", "Bi", "Se", "Se", "Se", "Bi", "Bi", "Se", "Se", "Se", "Bi", "Bi", "Se", "Se", "Se", "Bi", "Bi", "Se", "Se", "Se", "Bi", "Bi", "Se", "Se", "Se", "Bi", "Bi", "Se", "Se", "Se", "Bi", "Bi", "Se", "Se", "Se", "Au", "Au", "Au", "Au", "Cu", "Cu", "Cu", "Cu", "Cu", "Cu", "Cu", "Cu", "Cu", "Cu", "Cu", "Cu", "Au", "Au", "Au", "Au", "Cu", "Cu", "Cu", "Cu", "Cu", "Cu", "Cu", "Cu", "Cu", "Cu", "Cu", "Cu", "Au", "Au", "Au", "Au", "Cu", "Cu", "Cu", "Cu", "Cu", "Cu", "Cu", "Cu", "Cu", "Cu", "Cu", "Cu", "Au", "Au", "Au", "Au", "Cu", "Cu", "Cu", "Cu", "Cu", "Cu", "Cu", "Cu", "Cu", "Cu", "Cu", "Cu", "Au", "Au", "Au", "Au", "Cu", "Cu", "Cu", "Cu", "Cu", "Cu", "Cu", "Cu", "Cu", "Cu", "Cu", "Cu", "Au", "Au", "Au", "Au", "Cu", "Cu", "Cu", "Cu", "Cu", "Cu", "Cu", "Cu", "Cu", "Cu", "Cu", "Cu"], "positions_A": [[-11.314, 1.465, 25.32], [-9.254, 2.663, 21.32], [-11.315, 3.798, 23.352], [-11.289, 1.349, 19.615], [-9.205, 2.685, 26.844], [-13.346, 5.037, 25.31], [-11.267, 6.188, 21.515], [-13.394, 7.393, 23.307], [-13.277, 5.056, 19.786], [-11.253, 6.264, 26.844], [-9.224, 5.057, 25.294], [-7.155, 6.274, 21.37], [-9.187, 7.488, 23.322], [-9.21, 5.116, 19.716], [-7.172, 6.226, 26.856], [-11.305, 8.636, 25.287], [-9.206, 9.887, 21.462], [-11.337, 11.055, 23.313], [-11.304, 8.616, 20.026], [-9.278, 9.861, 26.842], [-5.121, 5.041, 25.296], [-3.08, 6.258, 21.483], [-5.134, 7.458, 23.4], [-5.083, 5.022, 19.734], [-3.058, 6.2, 26.852], [-7.159, 8.646, 25.318], [-5.096, 9.794, 21.378], [-7.092, 10.996, 23.347], [-7.264, 8.724, 19.646], [-5.099, 9.829, 26.889], [-9.228, 12.217, 25.292], [-7.199, 13.384, 21.356], [-9.247, 14.609, 23.202], [-9.287, 12.214, 19.608], [-7.181, 13.383, 26.852], [-1.033, 5.362, 17.461], [-5.133, 1.788, 17.452], [-0.016, -0.012, 17.45], [-4.116, -3.592, 17.45], [-9.884, 0.866, 17.442], [-5.759, 4.444, 17.444], [-8.849, -4.488, 17.407], [-4.733, -0.895, 17.436], [-7.192, -0.038, 17.451], [-3.027, 3.51, 17.401], [-6.139, -5.435, 17.442], [-2.036, -1.85, 17.427], [-7.71, 2.764, 17.44], [-3.592, 6.324, 17.428], [-6.679, -2.594, 17.426], [-2.539, 0.964, 17.445], [-8.259, 1.192, 15.418], [-4.13, 4.768, 15.418], [-7.227, -4.172, 15.418], [-3.097, -0.596, 15.418], [-8.775, 3.874, 15.39], [-4.646, 7.45, 15.39], [-7.743, -1.49, 15.39], [-3.613, 2.086, 15.39], [-6.194, 2.98, 15.39], [-2.065, 6.556, 15.39], [-5.162, -2.384, 15.39], [-1.032, 1.192, 15.39], [-6.71, 5.662, 15.39], [-2.581, 9.239, 15.39], [-5.678, 0.298, 15.39], [-1.549, 3.874, 15.39], [-7.227, 4.172, 13.325], [-3.097, 7.748, 13.325], [-6.194, -1.192, 13.325], [-2.065, 2.384, 13.325], [-5.678, -3.874, 13.333], [-1.549, -0.298, 13.333], [-6.71, 1.49, 13.333], [-2.581, 5.066, 13.333], [-5.162, 5.96, 13.333], [-9.291, 2.384, 13.333], [-4.13, 0.596, 13.333], [-8.259, -2.98, 13.333], [-3.613, -2.086, 13.333], [-7.743, -5.662, 13.333], [-4.646, 3.278, 13.333], [-8.775, -0.298, 13.333], [-4.13, -3.576, 11.257], [0.0, 0.0, 11.257], [-5.162, 1.788, 11.257], [-1.032, 5.364, 11.257], [-4.646, -0.894, 11.26], [-8.775, -4.47, 11.26], [-5.678, 4.47, 11.26], [-9.808, 0.894, 11.26], [-2.065, -1.788, 11.26], [-6.194, -5.364, 11.26], [-3.097, 3.576, 11.26], [-7.227, 0.0, 11.26], [-2.581, 0.894, 11.26], [-6.71, -2.682, 11.26], [-3.613, 6.258, 11.26], [-7.743, 2.682, 11.26], [-3.097, -0.596, 9.216], [-7.227, -4.172, 9.216], [-4.13, 4.768, 9.216], [-8.259, 1.192, 9.216], [-3.613, 2.086, 9.182], [-7.743, -1.49, 9.182], [-4.646, 7.45, 9.182], [-8.775, 3.874, 9.182], [-1.032, 1.192, 9.182], [-5.162, -2.384, 9.182], [-2.065, 6.556, 9.182], [-6.194, 2.98, 9.182], [-1.549, 3.874, 9.182], [-5.678, 0.298, 9.182], [-2.581, 9.239, 9.182], [-6.71, 5.662, 9.182], [-2.065, 2.384, 7.085], [-6.194, -1.192, 7.085], [-3.097, 7.748, 7.085], [-7.227, 4.172, 7.085], [-2.581, 5.066, 7.172], [-6.71, 1.49, 7.172], [-1.549, -0.298, 7.172], [-5.678, -3.874, 7.172], [-8.259, -2.98, 7.172], [-4.13, 0.596, 7.172], [-9.291, 2.384, 7.172], [-5.162, 5.96, 7.172], [-8.775, -0.298, 7.172], [-4.646, 3.278, 7.172], [-7.743, -5.662, 7.172], [-3.613, -2.086, 7.172]]}}], "notes_on_the_results": {"notes": ["in the slab's own method the sheet's conduction edge lies at −0.45 eV from the Fermi level, so with 0.1 eV of smearing electrons enter that band and hold the Fermi level there; the electron barrier uses HSE06's edge with its spin–orbit shift, which lies at −0.51 eV from that one", "a negative electron barrier means that there is none, and its size is overstated, by up to 0.51 eV, since in the slab's own method, which has no spin–orbit coupling, that band begins to fill so much later", "some of the sheet's atoms lie about a bond's length from the contact's, so mixed states may lie in its gap"]}, "run_times": ["starting structure from the learned potential PET-MAD, 2 runs (115 to 131 atoms): 107 to 189 s each on 16 vCPUs (AMD EPYC).", "r²SCAN+rVV10 relaxation in our DFT code, 2 runs (115 to 131 atoms): 369 to 824 s each on 60 vCPUs (AMD EPYC).", "r²SCAN+rVV10 single point in our DFT code, 2 runs (115 to 131 atoms): 278 to 493 s each on 60 vCPUs (AMD EPYC).", "r²SCAN+rVV10 single points on the whole and its two parts in our DFT code, 2 runs (115 to 131 atoms): 164 to 307 s each on 60 vCPUs (AMD EPYC).", "HSE06 run on the free sheet of Bi₂Se₃ for its spin–orbit shifts, without the coupling, started from r²SCAN, in our DFT code (5 atoms): 58 s on 16 vCPUs (Intel Xeon).", "HSE06 run on the free sheet of Bi₂Se₃ for its spin–orbit shifts, with the coupling, started from r²SCAN, in our DFT code (5 atoms): 725 s on 16 vCPUs (Intel Xeon)."]}